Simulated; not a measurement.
{"formula": "SrCd(SeO3)2", "space_group": "P2_1/c", "property": "orbital make-up of the electronic states", "method": {"name": "r²SCAN, with Löwdin's projections of the states", "program": "our DFT code", "known_error": "In our tests on 61 crystals, our DFT code and VASP agreed within 0.05 eV on a centre and 1 point on a share nine times in ten, but another choice of orbitals often changes a share by 10 to 60% of itself, and typically moves a centre by 0.1 eV, or by 0.3 for an early metal's d and 0.7 for a metal's p."}, "notes": ["Our DFT code projects the states on free atoms' orbitals, made orthogonal by Löwdin's method, and our own script averages over energy, so counts and shares are approximate.", "A shell's centre is the mean energy of the middle 80% of its filled states, over all its element's atoms, and its marks are the means around their 10% and 90% points. Its count includes its share of the bonds, so a formally empty shell has one too.", "What a shell has below the lowest energy that is counted, as in the 2s bands of N, O and F, is left out, so its count can be short.", "In our tests against measurement (in arXiv:1505.05245 and arXiv:2007.11150), r²SCAN put the d states of Zn and Cd 1.6 to 3.2 eV too high.", "Energies are from the valence-band top, and states are counted down to −12 eV, or −17 for Cd 4d. A shell may have gaps between its marks, so its centre is a mean and needn't be a level. Weight in a distant band can pull a mark far out, and the centre too.", "The shares of the highest filled and the lowest empty state are means over any states that are degenerate with them. Those within 0.3 eV can differ, since a flatter band nearby can outweigh that state.", "The rest of the states lies in shells that aren't named, such as most elements' outer s, or in no orbital, as between the atoms. Most metals' empty p shells aren't projected on, so their neighbours' counts and shares take in part of that weight.", "The empty d shell of Sr is projected on for the shares, and not for the counts.", "The d shell of Sr is wide enough to take in part of the neighbours' states, so its weight in the filled states can be too high.", "These states are calculated without spin–orbit coupling, which would split Se 4p.", "The remaining notes are on the crystal's structure and ground state.", "The gap in r²SCAN is typically 20 to 30% too narrow, by our tests."], "values": {"filled_shells": {"Cd 4d": {"electrons_per_atom": 9.9, "centre_eV": -6.27, "lower_mark_eV": -6.7, "upper_mark_eV": -4.3}, "Se 4p": {"electrons_per_atom": 2.1, "centre_eV": -4.43, "lower_mark_eV": -6.6, "upper_mark_eV": -1.0}, "O 2p": {"electrons_per_atom": 5.0, "centre_eV": -2.32, "lower_mark_eV": -5.7, "upper_mark_eV": -0.5}}, "shares_within_0.3_eV_of_the_valence_band_top_percent": {"O 2p": 79, "Se 4p": 8, "Cd 4d": 3, "Sr 4d": 1, "the rest": 8}, "shares_within_0.3_eV_of_the_conduction_band_bottom_percent": {"Se 4p": 36, "O 2p": 22, "Sr 4d": 5, "the rest": 36}, "shares_of_the_highest_filled_state_percent": {"O 2p": 80, "Se 4p": 8, "Cd 4d": 4, "Sr 4d": 1, "the rest": 8}, "shares_of_the_lowest_empty_state_percent": {"Se 4p": 38, "O 2p": 22, "Sr 4d": 3, "the rest": 36}}, "structure": {"cell": {"a": 4.513, "b": 15.142, "c": 10.441, "beta": 112.95}, "sites": [["Sr", "4e", 0.2095, 0.1167, 0.4686], ["Cd", "4e", 0.0303, 0.1484, 0.8001], ["Se", "4e", 0.1352, 0.7024, 0.4205], ["Se", "4e", 0.4479, 0.0064, 0.2235], ["O", "4e", 0.0672, 0.001, 0.218], ["O", "4e", 0.0807, 0.2041, 0.254], ["O", "4e", 0.157, 0.202, 0.0138], ["O", "4e", 0.2246, 0.6869, 0.9378], ["O", "4e", 0.3444, 0.534, 0.107], ["O", "4e", 0.4833, 0.1067, 0.7684]], "relaxed_in": "r²SCAN", "starting_structure": "a measured one from the Crystallography Open Database"}, "ground_state": {"method": "r²SCAN", "program": "our DFT code", "energy_above_hull_meV_per_atom": 0, "magnetic_order": "none"}, "run_times": {"this_property": ["Our DFT code, r²SCAN single point with density of states, 2 runs (40 atoms, 54 k-points, 288-point k-mesh for the density of states): 1.8 to 3.3 min each on 16 vCPUs.", "Of these, the runs added for the analysis of the shells (methods run: r²SCAN) used 29 vCPU-minutes.", "Of these, the runs added for the analysis of the band edges (methods run: r²SCAN) used 53 vCPU-minutes.", "A calculation may also rest on runs that weren't added for it."]}}